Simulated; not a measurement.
{"series": "Cu in place of Ga at the dislocations of GaN", "what_changes": "the dislocation", "about": "These values are gathered from the members' own records, and the series may have further members that aren't given here. A pair of members is compared in the methods that have both. The methods disagree on it if two put it in opposite orders, each by more than any stated margin, and it's otherwise too close to tell if one is within that margin. Signs are counted likewise. A percentage is null where the mean size is within the margin. Agreement between methods doesn't show that they're right.", "quantities": [{"quantity": "the binding energy at the best place found, with the Fermi level at mid-gap unless a note says otherwise, in eV (positive for attraction)", "methods_and_checks": ["Plane-wave PAW DFT, on periodic arrays of dislocations 1 to 4 nm apart. r²SCAN relaxed the structures, and the other methods are single points. This kind of calculation missed its small check against measurements. In Si, r²SCAN binds neutral O 44% and neutral B 90% more strongly than measured, and neutral Au 53% more weakly, though measurements average over sites. A weaker check of sites, mostly against images of nitride alloys, passed with 9 of 10: in eight cases in GaN, AlN and diamond (four from one experiment) r²SCAN puts the solute on the observed side of the core, as its size alone would, and in GaN it picks the dislocation that gathers more Al, but not the one that gathers more Mg. Binding energies in other hosts, and the charge levels, are unchecked."], "members": [{"member": "perfect basal screw dislocation (shuffle set)", "note": "Its charge is −1 at the core and −1 in the perfect crystal.", "r²SCAN": 1.28, "HSE06": 1.2, "dielectric-dependent r²SCAN hybrid": 1.2}, {"member": "threading edge (a-type) dislocation (5/7 ring)", "note": "Its charge is 0 at the core and −1 in the perfect crystal. Its Fermi level is 51% of the way up the gap.", "r²SCAN": 2.5, "HSE06": 2.55, "dielectric-dependent r²SCAN hybrid": 2.39}, {"member": "threading edge (a-type) dislocation (8 ring)", "note": "Its charge is −1 at the core and −1 in the perfect crystal. Its record lists doubts.", "r²SCAN": 1.69, "HSE06": 1.5, "dielectric-dependent r²SCAN hybrid": 1.45}, {"member": "threading screw (c-type) dislocation", "note": "Its charge is +1 at the core and −1 in the perfect crystal.", "r²SCAN": 3.3, "HSE06": 3.35, "dielectric-dependent r²SCAN hybrid": 3.23}, {"member": "threading mixed (a+c) dislocation", "note": "Its charge is −1 at the core and −1 in the perfect crystal. Its record lists doubts.", "r²SCAN": 2.14, "HSE06": 1.96, "dielectric-dependent r²SCAN hybrid": 1.95}], "agreement": {"margin": 0.03, "all methods": {"on_each_member's_sign": {"agree": 5, "disagree": 0}, "on_each_pair's_order": {"agree": 10, "disagree": 0}}, "HSE06 against r²SCAN": {"on_each_member's_sign": {"agree": 5, "disagree": 0}, "on_each_pair's_order": {"agree": 10, "disagree": 0}, "mean_difference": -0.07, "mean_absolute_difference_as_percent_of_the_mean_size": 5.0, "mean_absolute_difference_in_changes_between_members_as_percent_of_their_mean_size": 14.6}, "dielectric-dependent r²SCAN hybrid against r²SCAN": {"on_each_member's_sign": {"agree": 5, "disagree": 0}, "on_each_pair's_order": {"agree": 10, "disagree": 0}, "mean_difference": -0.138, "mean_absolute_difference_as_percent_of_the_mean_size": 6.3, "mean_absolute_difference_in_changes_between_members_as_percent_of_their_mean_size": 9.3}}}]}